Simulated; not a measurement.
{"step": "Al(C2H5)2(acac)* → Al(C2H5)2* + acac*", "abbreviations": {"acac": "acetylacetonate, C5H7O2"}, "face": "θ-CuAl₂(101)", "about": "Part of a network of reactions for the thermal atomic layer deposition of CuAl2 on itself. The slab was cut from the crystal at rev-vdW-DF2's lattice (a = 6.044, c = 4.870 Å), and is 6.3 Å thick, with its lowest 42% of atoms held and Al and Cu outermost. In rev-vdW-DF2 its surface energy is 20% above that of the lowest face that was tried, (001), at chemical potentials midway between those of the film's equilibria with its two neighbouring solids. In rev-vdW-DF2's tests of this slab with Cl, CO and an adatom, a finer k-mesh than the energies' moved an energy of adsorption by up to 0.03 eV (2.5%), a wider cell (where the site was the same) by 0.01 eV (1.1%), and more held layers by 0.11 eV (10.4%), where the percentages are of those energies' mean size. By rev-vdW-DF2's static energies this ending would take up more Al even at the film's Al-poor limit, so a lone fragment here binds to a face that would probably be partly covered. The film is taken to be this form of the crystal, though it may grow in another, or be amorphous.", "method": "Plane-wave PAW DFT in our DFT code. rev-vdW-DF2 made the structures and vibrations, from starts that learned potentials proposed, and r²SCAN+rVV10, optB88-vdW and RPBE are single points on those structures. optB88-vdW is close kin to rev-vdW-DF2, so their agreement shows little, and RPBE has no dispersion, so it binds large fragments too weakly. A star marks what is adsorbed. Each fragment is alone in its cell on a clean face, where a film that grows is crowded and rough. Energies are electronic, with no zero-point energy unless they say so. The slab is Al64Cu32, with its lowest 40 atoms held, in a cell of 1.88 nm² by 25 Å, with a dipole correction. Its k-mesh is 2×2 shifted for structures and 2×2 shifted for energies, which are extrapolated from a Gaussian smearing of 0.2 eV. Each energy had a search for lower electronic states. rev-vdW-DF2's also tested for a magnet, and the other methods have spin only where it found one. Wavenumbers are with the slab held still, so by the reduced mass the stretch of a bond to one of its atoms is too low, by up to about half where that atom is much the lighter. Reactants and products are each at their lowest found, and apart, from runs that aren't among those timed here. Free molecules and solids were relaxed in rev-vdW-DF2 too, in cells and meshes of their own, and each method has one cutoff for them and the slab. Atoms count as bonded within 1.22 times the sum of their covalent radii plus 0.1 Å, and hollows of different stacking aren't told apart.", "search": "The learned potential PET-MAD began 32 scans, and refined the lowest. Another learned potential climbed from 32 copies of the lowest tops. A second search began from a low pose of Al(C2H5)2(acac)* that DFT had relaxed, and DFT also tried pulling that apart. DFT tried 4 of the lowest paths, and a lower one may exist. Moves between sites and conformers are taken to be faster than the step. One calculator jumped between all these structures, which is the likely cause of any warning on its trajectory's energy.", "known_errors": ["Against 15 barriers of small molecules on Ru, Rh, Ir and NiAl, derived from measurements (three are those of functionals that match molecular beams, one of them RPBE), the mean absolute error was 0.41 eV (46% of the mean size) in rev-vdW-DF2, 0.50 (55%) in r²SCAN+rVV10, 0.35 (39%) in optB88-vdW and 0.16 (18%) in RPBE. On average rev-vdW-DF2 put the 7 from the gas 0.56 eV (77%) too low, the 5 splittings on the surface 0.29 eV (31%) too low and the 3 recombinations 0.28 eV (22%) too high. In rev-vdW-DF2, 29 differences between them of over 0.2 eV (0.87 on average) were 58% off, and 86% had the right sign. So rev-vdW-DF2 missed our pass mark (0.2 eV and 25%, with differences under 50% off and 85% right in sign). RPBE met it. Trends between faces are barely tested. No measured case had a halogen, a precursor or a large ligand, or was on Mo or a silicide.", "In all 26 whole reactions that were checked against tabulated enthalpies (of metal halides, carbonyls and RuO₄), all four methods put the way from the gaseous precursor to the film too far uphill, by a mean 1.6 to 1.9 eV a molecule (47% to 57% of the mean size). Their spread doesn't show this error, and how it's shared among the steps is unknown.", "A random 162 steps were searched again on PET-MAD alone, about three times as hard and from another seed. In rev-vdW-DF2 its top was over 0.1 eV lower (about 14% of a typical barrier) in 24, and that much higher in 11. Only 10 of the lower ones were converged saddles that lead to the products, and those were at most 0.5 eV lower.", "As a test of the program alone, VASP made r²SCAN+rVV10 single points on the same structures for 1099 steps of smaller fragments without spin. Its barriers differed from our DFT code's by a mean 0.004 eV (0.6% of their mean size), and by at most 0.03."], "outcome": "The top is a saddle that was converged on DFT's forces, with a negative curvature along its mode. DFT relaxations from its two sides gave the structures before and after it. Those could stop at 0.05 eV/Å, so either may be a shelf and no true minimum. It's the highest point of a path of several stages, not all of which DFT followed. The reactants are still whole on both sides of this saddle, so it only changes how they're bound. A further search went on from there towards the products, and its top lies 0.47 eV lower in rev-vdW-DF2.", "top_above_the_reactants_eV": {"rev-vdW-DF2": 0.76, "r²SCAN+rVV10": 0.81, "optB88-vdW": 0.75, "RPBE": 0.49, "range": "0.32 eV, 46% of their mean size (0.06 eV without RPBE)"}, "top_above_the_free_molecule_eV": {"rev-vdW-DF2": -0.47, "r²SCAN+rVV10": -0.57, "optB88-vdW": -0.64, "RPBE": 1.19, "range": "1.83 eV, 255% of their mean size (0.17 eV without RPBE)", "signs": "differ, but only by RPBE's"}, "reaction_energy_eV": {"rev-vdW-DF2": 0.35, "r²SCAN+rVV10": 0.32, "optB88-vdW": 0.39, "RPBE": -0.22, "range": "0.61 eV, 191% of their mean size (0.07 eV without RPBE)", "signs": "differ, but only by RPBE's"}, "rates": {"about": "By transition-state theory, at kT/h over the highest in free energy of the top and the two sides, with no tunnelling, diffusion or count of equivalent paths. Where two fragments meet, a constant is per site, and is to be multiplied by both coverages. The adsorbate's atoms vibrate harmonically on a rigid slab, with imaginary modes and those under 50 cm⁻¹ raised to that, which understates the entropy of what is loosely bound.", "°C": [200, 300, 400], "forward": {"rev-vdW-DF2_zero_point_change_to_the_top_eV": -0.03, "rev-vdW-DF2_prefactor_over_the_top_at_300_°C_per_s": "5.7e+13", "log10_rate_constant_per_s": {"rev-vdW-DF2": [5.9, 7.3, 8.3], "r²SCAN+rVV10": [5.3, 6.9, 7.9], "optB88-vdW": [6.1, 7.5, 8.5], "RPBE": [8.8, 9.7, 10.4], "range": [3.5, 2.8, 2.5], "range_without_RPBE": [0.8, 0.6, 0.6]}}, "backward": {"rev-vdW-DF2_zero_point_change_to_the_top_eV": -0.01, "rev-vdW-DF2_prefactor_over_the_top_at_300_°C_per_s": "7.4e+10", "log10_rate_constant_per_s": {"rev-vdW-DF2": [6.6, 7.3, 7.8], "r²SCAN+rVV10": [5.8, 6.6, 7.2], "optB88-vdW": [7.2, 7.8, 8.3], "RPBE": [3.4, 4.7, 5.6], "range": [3.8, 3.1, 2.7], "range_without_RPBE": [1.4, 1.2, 1.1]}}, "from_the_gas": {"about": "Of an ideal gas that is trapped at every collision, and then either leaves or takes this step, on 15 sites a nm².", "collisions_per_site_and_s_at_10_Pa": [5900.0, 5400.0, 5000.0], "log10_chance_per_collision": {"rev-vdW-DF2": [-1.6, -2.4, -2.9], "r²SCAN+rVV10": [-0.7, -1.6, -2.2], "optB88-vdW": [-0.2, -1.0, -1.7], "RPBE": [-19.3, -17.0, -15.4], "range": [19.1, 16.0, 13.7], "range_without_RPBE": [1.4, 1.4, 1.2]}}}, "in_rev-vdW-DF2": {"apart": {"Al(C2H5)2(acac)*": "O to 1 Al (×2); C to 1 Cu", "Al(C2H5)2*": "Al to 1 Al and 1 Cu", "acac*": "O to 1 Al (×2)"}, "along_the_path": {"before": {"eV_against_the_top_on_the_structures_mesh": -0.24, "parting_Al1–O29_Å": 1.85, "bonded": "O to 1 Al (×2); C to 1 Cu"}, "top": {"eV_against_the_top_on_the_structures_mesh": 0.0, "parting_Al1–O29_Å": 1.81, "bonded": "O to 1 Al (×2); C to 1 Cu"}, "after": {"eV_against_the_top_on_the_structures_mesh": -0.3, "parting_Al1–O29_Å": 1.88, "bonded": "Al to 1 Al and 1 Cu; O to 1 Al (×2); C to 1 Cu"}}, "at_the_top": {"bonds_to_the_slab_Å": {"O21–Al(s)": [1.76], "C24–Cu(s)": [2.07], "O29–Al(s)": [1.8]}, "own_bonds_Å": {"Al1–C2": 1.96, "C2–C5": 1.54, "Al1–C9": 1.96, "C9–C12": 1.54, "C16–C20": 1.5, "C20–O21": 1.33, "C20–C22": 1.37, "C22–C24": 1.48, "C24–C25": 1.52, "Al1–O29": 1.81, "C24–O29": 1.54}, "bader_charge_e": -1.39, "bader_charges_e": {"Al1": 2.26, "C2": -0.7, "C5": 0.02, "C9": -0.68, "C12": 0.04, "C16": 0.02, "C20": 0.58, "O21": -1.41, "C22": -0.09, "C24": 0.14, "C25": 0.02, "O29": -1.46}, "work_function_eV": {"clean": 4.58, "with_it": 4.18}, "d_band_centre_of_the_bonded_atoms_when_clean_eV": -3.3, "largest_move_of_a_slab_atom_Å": 0.67, "wavenumbers_cm-1": "69i 13i 33 55 60 72 75 91 103 105 109 121 151 166 186 199 207 216 227 259 289 296 320 344 422 471 496 538 572 575 596 611 646 661 706 771 895 900 902 934 937 953 976 979 1009 1013 1015 1055 1150 1175 1181 1203 1209 1214 1342 1349 1354 1359 1367 1386 1395 1415 1418 1427 1431 1442 1449 1450 1461 1566 2884 2891 2902 2909 2915 2926 2950 2957 2960 2962 2970 2976 2980 2988 2995 3034 3043", "structure_Å": "Al1 0.00 0.00 2.96; C2 -1.88 0.55 3.07; H3 -2.31 0.02 3.95; H4 -2.46 0.20 2.21; C5 -2.06 2.07 3.25; H6 -1.70 2.63 2.37; H7 -3.12 2.35 3.40; H8 -1.50 2.46 4.12; C9 1.33 0.56 4.30; H10 1.60 1.61 4.06; H11 2.26 -0.01 4.18; C12 0.83 0.48 5.75; H13 0.62 -0.56 6.05; H14 -0.10 1.05 5.90; H15 1.57 0.88 6.47; C16 -2.63 -3.56 3.40; H17 -3.28 -4.25 2.83; H18 -2.16 -4.11 4.22; H19 -3.29 -2.78 3.81; C20 -1.63 -2.95 2.47; O21 -2.14 -2.27 1.44; C22 -0.28 -3.07 2.65; H23 0.03 -3.68 3.51; C24 0.83 -2.57 1.80; C25 2.17 -2.80 2.49; H26 2.39 -3.87 2.54; H27 2.16 -2.40 3.52; H28 2.99 -2.31 1.95; O29 0.68 -1.05 1.65; Al(s) -3.24 -2.19 0.07; Cu(s) 0.83 -3.29 -0.14; Al(s) 0.78 -0.64 -0.10"}}, "notes": ["Whatever has over nine atoms other than H is in a wider cell than the rest. Each energy is taken against its own cell's clean slab.", "In RPBE the reactant lies above the free molecule at this structure, so that method's rates here mean little.", "No barrier was sought between the gas and its adsorbed state."], "run_times": ["a search for a fragment's poses with the learned potential PET-MAD (125 atoms): 1,610 s on 16 vCPUs (Intel Xeon).", "a search for a step's saddles with the learned potential PET-MAD, 4 runs (125 atoms): 710 to 3,229 s each on 16 vCPUs (AMD EPYC, Intel Xeon).", "rev-vdW-DF2 search for a saddle and its ends in our DFT code, with the learned potential PET-MAD choosing the steps, 5 runs (125 atoms): 780 to 4,526 s each on 16 vCPUs (AMD EPYC, Intel Xeon).", "rev-vdW-DF2 relaxation of a slab in our DFT code (96 atoms): 142 s on 16 vCPUs (Intel Xeon).", "rev-vdW-DF2 single point on a slab in our DFT code, with a search for lower electronic states, 3 runs (96 to 125 atoms): 40 to 200 s each on 16 vCPUs (Intel Xeon).", "r²SCAN+rVV10 single point on a slab in our DFT code, with a search for lower electronic states, 2 runs (96 to 125 atoms): 136 to 321 s each on 16 vCPUs (Intel Xeon).", "optB88-vdW single point on a slab in our DFT code, with a search for lower electronic states, 2 runs (96 to 125 atoms): 31 to 68 s each on 16 vCPUs (AMD EPYC, Intel Xeon).", "RPBE single point on a slab in our DFT code, with a search for lower electronic states, 2 runs (96 to 125 atoms): 27 to 46 s each on 16 vCPUs (AMD EPYC, Intel Xeon).", "searches for saddles and their ends with a learned potential, and not DFT (125 atoms): 23 s on one shared H100.", "rev-vdW-DF2 force constants of an adsorbate by finite differences in our DFT code, 5 runs (125 atoms): 1,230 to 1,789 s each on 16 vCPUs (Intel Xeon)."]}